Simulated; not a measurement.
{"series": "Exchange of X in Co(CO)2X with H2, in the gas", "what_changes": "the ligand X", "about": "These values are gathered from the members' own records, and the series may have further members that aren't given here. A pair of members is compared in the methods that have both. The methods disagree on it if two put it in opposite orders, each by more than any stated margin, and it's otherwise too close to tell if one is within that margin. Signs are counted likewise. A percentage is null where the mean size is within the margin. Agreement between methods doesn't show that they're right.", "quantities": [{"quantity": "the reaction's enthalpy at 298 K, in kJ/mol", "methods_and_checks": ["Single points, in Gaussian bases, on PBE0-D3(BJ) structures, with shared vibrational and spin–orbit terms. CCSD(T) is in a triple-zeta basis, with MP2's correction to quadruple zeta. A member may never have been made. The check that follows covers only the members that are marked as within it. On 30 measured exchange enthalpies (nearly all the mean, per ligand, of replacing all of a centre's halides, methyls or hydrides with HF or water), ωB97M-V is off by a mean of 5 kJ/mol (11%), and passes the marks that were set beforehand."], "members": [{"member": "CoCp(CO)2 (X = Cp)", "note": "ωB97M-V's reaction energy is 87 kJ/mol below CCSD(T)'s 284 (both electronic), so the main value is unsure. The methods disagree on the spin of CoH(CO)2: the broken-symmetry singlet (a mixture of spins, with ⟨S²⟩ = 0.82 in ωB97M-V) is lower in ωB97M(2). Every value is for the triplet. CCSD(T) is unsure for CoCp(CO)2, whose T1 diagnostic is 0.043. CCSD(T) is unsure for CoH(CO)2, whose T1 diagnostic is 0.043. Its own record has more doubts.", "ωB97M-V": 197.9, "PBE0-D3(BJ)": 204.7, "r²SCAN-D4": 255.5, "ωB97M(2)": 407.8, "CCSD(T)": 284.6}, {"member": "Co(MeCp)(CO)2 (X = MeCp, methylcyclopentadienyl)", "note": "ωB97M-V's reaction energy is 90 kJ/mol below CCSD(T)'s 287 (both electronic), so the main value is unsure. The methods disagree on the spin of CoH(CO)2: the broken-symmetry singlet (a mixture of spins, with ⟨S²⟩ = 0.82 in ωB97M-V) is lower in ωB97M(2). Every value is for the triplet. CCSD(T) is unsure for Co(MeCp)(CO)2, whose T1 diagnostic is 0.042. CCSD(T) is unsure for CoH(CO)2, whose T1 diagnostic is 0.043. Its own record has more doubts.", "ωB97M-V": 198.6, "PBE0-D3(BJ)": 204.9, "r²SCAN-D4": 257.4, "ωB97M(2)": 414.1, "CCSD(T)": 288.4}, {"member": "Co(acac)(CO)2 (X = acac, acetylacetonato)", "note": "The methods disagree on the spin of Co(acac)(CO)2: the singlet is lower in r²SCAN-D4 and ωB97M(2). Every value is for the triplet. The methods disagree on the spin of CoH(CO)2: the broken-symmetry singlet (a mixture of spins, with ⟨S²⟩ = 0.82 in ωB97M-V) is lower in ωB97M(2). Every value is for the triplet. CCSD(T) is unsure for CoH(CO)2, whose T1 diagnostic is 0.043.", "ωB97M-V": 164.3, "PBE0-D3(BJ)": 157.1, "r²SCAN-D4": 180.5, "ωB97M(2)": 187.8, "CCSD(T)": 188.9}], "agreement": {"margin": 4.0, "all methods": {"on_each_member's_sign": {"agree": 3, "disagree": 0}, "on_each_pair's_order": {"agree": 2, "disagree": 0, "too_close_to_tell": 1}}, "PBE0-D3(BJ) against ωB97M-V": {"on_each_member's_sign": {"agree": 3, "disagree": 0}, "on_each_pair's_order": {"agree": 2, "disagree": 0, "too_close_to_tell": 1}, "mean_difference": 1.97, "mean_absolute_difference_as_percent_of_the_mean_size": 3.6, "mean_absolute_difference_in_changes_between_members_as_percent_of_their_mean_size": 40.8}, "r²SCAN-D4 against ωB97M-V": {"on_each_member's_sign": {"agree": 3, "disagree": 0}, "on_each_pair's_order": {"agree": 2, "disagree": 0, "too_close_to_tell": 1}, "mean_difference": 44.2, "mean_absolute_difference_as_percent_of_the_mean_size": 23.6, "mean_absolute_difference_in_changes_between_members_as_percent_of_their_mean_size": 124.2}, "ωB97M(2) against ωB97M-V": {"on_each_member's_sign": {"agree": 3, "disagree": 0}, "on_each_pair's_order": {"agree": 2, "disagree": 0, "too_close_to_tell": 1}, "mean_difference": 150.0, "mean_absolute_difference_as_percent_of_the_mean_size": 80.0, "mean_absolute_difference_in_changes_between_members_as_percent_of_their_mean_size": 559.8}, "CCSD(T) against ωB97M-V": {"on_each_member's_sign": {"agree": 3, "disagree": 0}, "on_each_pair's_order": {"agree": 2, "disagree": 0, "too_close_to_tell": 1}, "mean_difference": 67.0, "mean_absolute_difference_as_percent_of_the_mean_size": 35.9, "mean_absolute_difference_in_changes_between_members_as_percent_of_their_mean_size": 190.1}}}, {"quantity": "the saddle point's enthalpy over the separate reactants at 298 K, in kJ/mol", "methods_and_checks": ["Single points, in Gaussian bases, on PBE0-D3(BJ) structures, with shared vibrational and spin–orbit terms. CCSD(T) is in a triple-zeta basis, with MP2's correction to quadruple zeta. A member may never have been made. The check that follows covers only the members that are marked as within it. A check on 9 measured activation energies (of β-hydride elimination from alkyls of B, Al and Ga, and of the decay of SiH4, Si2H6 and GeH4) missed its marks, as only 5 gave a saddle in PBE0. With ωB97M-V added for such saddles, 9 of the same cases give one, and ωB97M-V is off by a mean of 10 kJ/mol (6.3%), and most on Si2H6, whose saddle lies under its products. Its changes between like molecules are 83% off, and too few are clear for a verdict. Any complex of the two reactants isn't calculated here. Where a Lewis acid meets a base such as NH3 or H2O, the barrier from their complex can be higher by 100 kJ/mol or more."], "members": [{"member": "Co(MeCp)(CO)2 (X = MeCp, methylcyclopentadienyl)", "note": "The saddle is a singlet, and leads to products of that spin or to their complex. Reaching the triplet product needs a change of spin, and a saddle in that spin may lie lower. Oxidative addition followed by reductive elimination, a common path on a centre with d electrons to spare, wasn't searched. ωB97M-V's reaction energy is 90 kJ/mol below CCSD(T)'s 287 (both electronic), so the main value is unsure. CCSD(T) is unsure for Co(MeCp)(CO)2, whose T1 diagnostic is 0.042. CCSD(T) is unsure for the saddle, whose T1 diagnostic is 0.049. Its own record has more doubts.", "ωB97M-V": 206.6, "PBE0-D3(BJ)": 201.7, "r²SCAN-D4": 191.8, "ωB97M(2)": 181.9, "CCSD(T)": 193.0}, {"member": "Co(acac)(CO)2 (X = acac, acetylacetonato)", "note": "In enthalpy the saddle lies below the separate products, so parting those takes more than this barrier. Oxidative addition followed by reductive elimination, a common path on a centre with d electrons to spare, wasn't searched. The methods disagree on the spin of Co(acac)(CO)2: the singlet is lower in r²SCAN-D4 and ωB97M(2). Every value is for the triplet. Its own record has more doubts.", "ωB97M-V": 105.9, "PBE0-D3(BJ)": 87.6, "r²SCAN-D4": 88.2, "ωB97M(2)": 98.1, "CCSD(T)": 106.7}], "agreement": {"margin": 4.0, "all methods": {"on_each_member's_sign": {"agree": 2, "disagree": 0}, "on_each_pair's_order": {"agree": 1, "disagree": 0}}, "PBE0-D3(BJ) against ωB97M-V": {"on_each_member's_sign": {"agree": 2, "disagree": 0}, "on_each_pair's_order": {"agree": 1, "disagree": 0}, "mean_difference": -11.6, "mean_absolute_difference_as_percent_of_the_mean_size": 7.4, "mean_absolute_difference_in_changes_between_members_as_percent_of_their_mean_size": 13.3}, "r²SCAN-D4 against ωB97M-V": {"on_each_member's_sign": {"agree": 2, "disagree": 0}, "on_each_pair's_order": {"agree": 1, "disagree": 0}, "mean_difference": -16.2, "mean_absolute_difference_as_percent_of_the_mean_size": 10.4, "mean_absolute_difference_in_changes_between_members_as_percent_of_their_mean_size": 2.9}, "ωB97M(2) against ωB97M-V": {"on_each_member's_sign": {"agree": 2, "disagree": 0}, "on_each_pair's_order": {"agree": 1, "disagree": 0}, "mean_difference": -16.2, "mean_absolute_difference_as_percent_of_the_mean_size": 10.4, "mean_absolute_difference_in_changes_between_members_as_percent_of_their_mean_size": 16.8}, "CCSD(T) against ωB97M-V": {"on_each_member's_sign": {"agree": 2, "disagree": 0}, "on_each_pair's_order": {"agree": 1, "disagree": 0}, "mean_difference": -6.4, "mean_absolute_difference_as_percent_of_the_mean_size": 4.6, "mean_absolute_difference_in_changes_between_members_as_percent_of_their_mean_size": 14.3}}}]}